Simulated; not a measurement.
{"formula": "Ba4B2ON4", "space_group": "Cmce", "property": "surface energy and band edges", "of": {"face": "(0 0 1)", "termination": "Ba, with 2 N at 0.47 Å beneath it as cut"}, "method": {"name": "r²SCAN on a slab, with HSE06 for the band edges that are marked so", "program": "dft", "known_error": "In our tests on ten faces, ionisation energies were on average 0.4 eV off in HSE06 and 0.8 in r²SCAN, and up to 1.1 and 1.7 too low (MgO), and seven faces' affinities 0.3 and 0.4 eV off on average, and up to 0.9 and 1.2; the surface energy is untested."}, "notes": ["The band edges are the crystal's own, and leave out the face's states in the gap.", "The cut breaks 13.9 Ba–N (2.80 to 2.95 Å) and 3.5 Ba–O (2.65 Å) bonds per nm², for the two new faces together.", "The slab is bare and stoichiometric. A learned potential (PET-OMat) chose its cut and starting positions, from which r²SCAN relaxed it, with its middle held. A reconstruction may have been missed.", "The remaining notes are on the crystal's structure and ground state.", "The gap in r²SCAN is typically 20 to 30% too narrow, by our tests."], "caution": "Some of these results are doubtful; see the notes after them.", "structure": {"cell": {"a": 15.813, "b": 7.295, "c": 7.323}, "sites": [["Ba", "8d", 0.1741, 0, 0], ["Ba", "8f", 0, 0.1936, 0.3065], ["B", "8d", 0.3623, 0, 0], ["O", "4a", 0, 0, 0], ["N", "16g", 0.1342, 0.13, 0.6289]], "relaxed_in": "r²SCAN", "starting_structure": "a measured one from the Crystallography Open Database", "slab": {"atoms": 66, "thickness_A": 22.0, "surface_cell": {"a": 7.3, "b": 8.71, "gamma": 114.8}}}, "values": {"surface_energy_J_per_m2": 0.73, "ionisation_energy_eV": 3.48, "electron_affinity_eV": 0.24, "ionisation_energy_hse06_eV": 3.96, "electron_affinity_hse06_eV": -0.04, "gap_at_face_eV": 2.52, "filled_surface_states_above_valence_top_eV": 0.23, "empty_surface_states_below_conduction_bottom_eV": 0.49, "tensile_surface_stress_averaged_over_directions_N_per_m": -0.7, "outer_atoms_move_out_from_slab_middle_A": {"Ba": -0.24}}, "ground_state": {"method": "r²SCAN", "program": "dft", "energy_above_hull_meV_per_atom": 0, "magnetic_order": "none"}, "notes_on_the_results": {"notes": ["The lowest of the face's empty states lies only 0.73 eV under the vacuum level, and so may reach well outside the face."]}, "run_times": {"this_property": ["The learned potential PET-OMat, first guess at the structure, which DFT may not use (22 atoms): 8 s on 4 vCPUs (Intel Xeon).", "The learned potential PET-OMat, screening and relaxations of candidate slabs, 3 runs (at most 128 atoms): from 87 s (1 face) to 5.6 min (12 faces) on 16 vCPUs, summing to 10 min.", "r²SCAN relaxation in a fixed cell, 6 runs (cell with vacuum): from 18 s (44 atoms, 9 k-points, 4 steps) to 3.1 min (110 atoms, 6 k-points, 8 steps) on 16 vCPUs (AMD EPYC), summing to 6.5 min.", "r²SCAN single point, 6 runs: from 15 s (22 atoms, 36 k-points) to 34 s (44 atoms, 9 k-points, cell with vacuum) on 4 vCPUs (AMD EPYC), summing to 2.3 min.", "r²SCAN single point, 6 runs (cell with vacuum): from 14 s (44 atoms, 9 k-points) to 75 s (110 atoms, 6 k-points) on 16 vCPUs (AMD EPYC), summing to 3.1 min.", "r²SCAN single point with band energies, 3 runs (cell with vacuum): from 46 s (66 atoms, 9 k-points, bands at 16 k-points) to 4.3 min (110 atoms, 6 k-points, bands at 14 k-points) on 16 vCPUs (AMD EPYC), summing to 6.6 min.", "r²SCAN single point with band energies (22 atoms, 3×3×3 k-mesh, bands at 1 k-point): 10 s on 4 vCPUs (AMD EPYC).", "HSE06 single point with band energies, 2 runs (22 atoms, 3×3×3 k-mesh): 26 s (bands at 1 k-point) and 28 s (bands at 2 k-points) on 16 vCPUs (AMD EPYC).", "HSE06 single point, 3 runs (cell with vacuum): from 9.2 min (44 atoms, 4 k-points) to 38 min (66 atoms, 2 k-points) on 16 vCPUs (AMD EPYC), summing to 57 min.", "Together these used 23 vCPU-hours.", "These runs were for 3 cuts of its faces together."]}}